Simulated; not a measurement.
{"formula": "V4FeNi15", "space_group": "P4/mmm", "property": "magnetic ground state among collinear orders", "method": {"name": "r²SCAN", "program": "dft", "known_error": "On metals of V to Ni other than oxides and halides in our tests, it told rightly whether a magnet has a net moment or is an antiferromagnet in 82 of 96, made strong magnets' net moments 14% too large on average, and gave moments to 13 of 22 that have no magnetic order. Its competing phases and elements may have used any of our builds. Put on one zero, their energies agreed within 0.13 meV per atom in nine of ten, but about one magnetic run in fifty ended in another state."}, "notes": ["The moments are spins alone, and a site's is that within a sphere whose radius is about 0.4 of its atom's shortest bond.", "A label such as V1 counts that element's sites, in the structure's order.", "The polarisation is averaged over about 0.1 eV.", "Moments that are too large can reverse the polarisation's sign, as they do in iron.", "r²SCAN puts the magnetic metals Cr, Fe and Co too low in energy beside many of their compounds, so one that has been made can seem unstable, most of all where that element is among its competing phases.", "In our tests r²SCAN made most magnetic metals' net moments too large, a few by over half. A weak moment can be several times too large, and even a large one may not be real."], "caution": "Some of these results are doubtful; see the notes after them.", "structure": {"cell": {"a": 3.519, "c": 17.66}, "sites": [["V", "2g", 0, 0, 0.1978], ["V", "2g", 0, 0, 0.4001], ["Fe", "1a", 0, 0, 0], ["Ni", "1c", 0.5, 0.5, 0], ["Ni", "2e", 0, 0.5, 0.5], ["Ni", "2h", 0.5, 0.5, 0.2001], ["Ni", "2h", 0.5, 0.5, 0.3993], ["Ni", "4i", 0, 0.5, 0.1001], ["Ni", "4i", 0, 0.5, 0.2991]], "relaxed_in": "r²SCAN", "starting_structure": "a calculated one from the Alexandria database"}, "values": {"magnetic_order": "ferromagnetic", "kind_of_order_is_decided_in_this_method": true, "net_moment_μB_per_formula_unit": 8.49, "magnetisation_T": 0.45, "site_moments_μB": {"V1": 0.62, "V2": 1.06, "Fe": 3.29, "Ni1": 0.63, "Ni3": -0.06, "Ni5": 0.35, "Ni6": -0.05}, "spin_polarisation_at_fermi_level_percent": 76, "list_of_orders": [{"order": "parallel spins", "energy_meV_per_magnetic_atom": 0}, {"order": "parallel spins on Fe with V1 and V2 opposed", "energy_meV_per_magnetic_atom": 8.7}, {"order": "spins opposed in none of the Fe–Fe pairs at 3.52 Å and half at 17.66 Å", "energy_meV_per_magnetic_atom": 9.1}, {"order": "spins opposed in none of the Fe–Fe pairs at 3.52 Å and all at 17.66 Å", "energy_meV_per_magnetic_atom": 18.6}, {"order": "spins opposed in all of the Fe–Fe pairs at 3.52 Å and all at 17.66 Å", "energy_meV_per_magnetic_atom": 33}]}, "ground_state": {"method": "r²SCAN", "program": "dft", "energy_above_hull_meV_per_atom": 55}, "notes_on_the_results": {"notes": ["By their coarse meshes of k-points, the list's energies can be several meV off.", "This is the lowest state found from ten collinear starts. The list's distances and energies, per magnetic atom, are from rougher runs with fewer k-points, on the structure relaxed from parallel spins. With the two compared states relaxed and with the full k-points, the best other state of short period (spins opposed in none of the pairs at 3.52 Å and all at 17.66 Å) lies 16.6 meV per magnetic atom higher. An order that turns over less often, as with two layers up and two down, or unevenly, as with one spin in four, lies closer to parallel spins, at +8.3 meV per magnetic atom with the full k-points, but isn't counted as the best other state. The list leaves out further states, from +40 up. The atoms that count as magnetic here are all of the V, all of the Fe and 7% of the Ni."]}}